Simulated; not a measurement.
{"material": "amorphous As₂₃Ag₂₁Ge₉Se₄₇", "family": "selector and phase-change alloys", "design": {"base": "Se", "second": "As", "second_percent": 23, "third": "Ge", "third_percent": 9, "fourth": "Ag", "fourth_percent": 21}, "nominal_atomic_percent": {"Ag": 21.0, "As": 23.0, "Ge": 9.0, "Se": 47.0}, "method": "The learned potential PET-MAD-S 1.6 cooled 6 melts of about 100 atoms (starting temperature 1100 K) at 8.3 to 8.6 K/ps, under 1 GPa and with its pressure corrected to DFT's, to 45% of their starting temperature, and then to 300 K in a few ps. r²SCAN+rVV10 then relaxed each glass's atoms and volume at 0 K. The melts were cooled under a load, which was chosen to bring six trial glasses near their measured densities. So fast a quench leaves more disorder than a real glass has, and the composition may really crystallise or unmix. VASP then calculated the cells in r²SCAN+rVV10 at one k-point, without spin. A cell counts as relaxed if no force is over 0.15 eV/Å. A learned potential proposes how the ions follow a strain or a field, and directions in which it slides are pinned. That can leave one cell's modulus a fifth too high. The moduli are Voigt's averages, an upper bound. Neighbours are counted within 0.4 Å of the sum of their covalent radii but not across four-membered rings, and their means are over the atoms. The mean bond length averages each kind of bond's median. The formation energy is from the elements' crystals and molecules, whose runs had their own cutoff and k-meshes, with no correction. The electrons' responses are plain r²SCAN's. The spectrum is of independent electrons on a finer mesh, with the empty bands raised by HSE06's shift. Tauc's line is fitted where α is 100,000 to 400,000 per cm. The index is at 1550 nm, from that spectrum alone. The index leaves out the defects' absorption, below the Tauc gap or under 0.25 eV in r²SCAN. A nearly gapless cell's index can be a fifth from the others'.", "check_against_measurements": {"summary": "Against measurements on chalcogenide films and glasses, this method's mean error, and its root-mean-square error in a change, were: density 3% low and 4% (32 cases, and 1 with no value); Young's modulus 14% low and 20% (32 cases); index 7% high and 11% (18 cases); dielectric constant κ 4% high and 24% (8 cases, and 2 with no value); Tauc gap 22% low and 29% (27 cases). Over amorphous materials of all sorts, they were 1% high and 2% for 50 bond lengths, and 1% high and 13% for 53 coordination numbers. Between like materials the Tauc gap did no better than predicting no change. There were too few cases to judge dielectric constant κ. No formation energy or thermal conductivity was compared.", "properties": {"density": {"bar": "met", "least_change_taken_as_resolved": "10%"}, "Young's modulus": {"bar": "missed, with an error in a change of 20%, against a bar of 13% and 44% for predicting no change", "least_change_taken_as_resolved": "22%"}, "refractive index": {"bar": "missed, with an error in a change of 11%, against a bar of 3.5% and 22% for predicting no change", "least_change_taken_as_resolved": "13%"}, "mean bond length": {"bar": "missed, with an error in a change of 2.7% among films, against a bar of 2% and 22% for predicting no change", "least_change_taken_as_resolved": "4%"}, "mean coordination number": {"bar": "missed, with an error in a change of 13% (15% among films), against a bar of 10% and 69% for predicting no change", "least_change_taken_as_resolved": "17%"}}, "failed": {"Tauc gap, between like materials": "an error in a change of 29%, against a bar of 9% and 24% for predicting no change"}}, "remarks": ["Tauc's line is fitted to the cells' mean r²SCAN spectrum of independent electrons, raised by that much, where α is 100,000 to 400,000 cm⁻¹."], "density_g_per_cm3": {"mean": 5.574, "standard_error": 0.029, "cells": 6}, "youngs_modulus_gpa": {"mean": 29.209, "standard_error": 0.879, "cells": 6}, "refractive_index": {"mean": 3.579, "standard_error": 0.095, "cells": 4}, "tauc_gap_ev": {"mean": 0.949, "standard_error": 0.051, "cells": 4}, "mean_coordination": {"mean": 3.593, "standard_error": 0.027, "cells": 6}, "mean_bond_length_angstrom": {"mean": 2.581, "standard_error": 0.003, "cells": 6}, "formation_energy_ev_per_atom": {"mean": -0.071, "standard_error": 0.004, "cells": 6}, "reuss_lower_bound_on_youngs_modulus_gpa": 26.274, "neighbours": {"Ag": {"Ag": {"number": 1.222, "median_distance_angstrom": 2.956}, "As": {"number": 0.532, "median_distance_angstrom": 2.693}, "Ge": {"number": 0.048, "median_distance_angstrom": 2.565}, "Se": {"number": 3.183, "median_distance_angstrom": 2.683}}, "As": {"Ag": {"number": 0.486, "median_distance_angstrom": 2.693}, "As": {"number": 0.826, "median_distance_angstrom": 2.51}, "Ge": {"number": 0.203, "median_distance_angstrom": 2.499}, "Se": {"number": 1.913, "median_distance_angstrom": 2.433}}, "Ge": {"Ag": {"number": 0.111, "median_distance_angstrom": 2.565}, "As": {"number": 0.519, "median_distance_angstrom": 2.499}, "Se": {"number": 3.241, "median_distance_angstrom": 2.402}}, "Se": {"Ag": {"number": 1.422, "median_distance_angstrom": 2.683}, "As": {"number": 0.936, "median_distance_angstrom": 2.433}, "Ge": {"number": 0.621, "median_distance_angstrom": 2.402}, "Se": {"number": 0.021, "median_distance_angstrom": 2.376}}}, "spectrum": {"note": "Near and below the gap it includes the defect states that so fast a quench leaves.", "photon_energy_ev": [0.4, 0.9, 1.4, 1.9, 2.4, 2.9, 3.4, 3.9], "epsilon_2": [0.0, 4.398, 3.009, 5.641, 8.199, 10.103, 10.878, 10.867]}, "notes_on_the_results": {"remarks": ["Cell 2 gave no response to a field. Its gap in r²SCAN is under 0.25 eV, which is too narrow for a finite field.", "Cell 3 gave no response to a field. Its gap in r²SCAN is under 0.25 eV, which is too narrow for a finite field.", "Cell 4 gave no response to a field. Its ε∞ was very uneven or far too large, as a level in the gap can make it, and is left out.", "HSE06's highest filled and lowest empty levels at Γ, which may be a defect's, lie 1.16, 0.36, 0.33, 0.48 eV apart in the cells. It puts the six levels on each side of the gap 0.41 eV further apart, on average, than r²SCAN does.", "The cells' own indices are 3.313, 3.556, 3.669, 3.762, and those cells' mean density is 5.596 g/cm³."]}, "run_times": ["melt and quench on the learned potential PET-MAD-S 1.6 (with VASP's single points, to correct its pressure), 6 runs (100 atoms): 5,375 to 5,990 s each on 4 vCPUs (AMD EPYC).", "r²SCAN+rVV10 relaxation in VASP, 6 runs (100 atoms): 526 to 3,872 s each on 16 vCPUs (AMD EPYC, Intel Xeon).", "r²SCAN response to a field in VASP, 2 runs (100 atoms): 3,177 to 3,743 s each on 16 vCPUs (Intel Xeon).", "r²SCAN+rVV10 force constants in VASP, 2 runs (100 atoms): 864 to 915 s each on 16 vCPUs (AMD EPYC).", "r²SCAN+rVV10 elastic constants in VASP, 6 runs (100 atoms): 845 to 2,249 s each on 16 vCPUs (AMD EPYC, Intel Xeon).", "HSE06 levels in VASP, 4 runs (100 atoms): 163 to 311 s each on 16 vCPUs (AMD EPYC, Intel Xeon).", "r²SCAN optical spectrum in VASP, 4 runs (100 atoms): 635 to 1,303 s each on 16 vCPUs (AMD EPYC).", "r²SCAN response to a field in VASP, with no result, 2 runs: 135 to 150 s each on 16 vCPUs (AMD EPYC, Intel Xeon)."]}